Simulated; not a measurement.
{"film": "amorphous InGaZnO₄ (cooled at 270 K/ps)", "defect": "one added H", "method": "Plane-wave PAW DFT in VASP 6.6.1, with the potentials In_d, Ga_d_GW, Zn, O and H, at 450 eV, in a periodic amorphous cell of about 72 metal atoms, made self-consistent at the one k-point (¼, ¼, ¼). Each run begins with a rough one in PBEsol, which in a charged cell gives a BRMIX warning, as it starts from neutral atoms. Every run is a single point at a structure that r²SCAN relaxed in our DFT code, in a cell that a learned potential had quenched. A defect's structure is a minimum from a search about one site. It needn't be the lowest there, nor its charge the stable one. The cell has one defect for about 100 O, and a uniform background cancels any charge. Its O are matched to the perfect film's by the least movement, which also names any vacant site, and a distance from the defect is from the nearest of that site and its H. r²SCAN and LAK are meta-GGAs, and HSE06 is a screened hybrid. A shift is a core electron's binding energy, as XPS sees it, less its element's mean in the perfect cell. An initial-state shift has no hole, and is that of the depth of r²SCAN's 1s level, for the metals too. A shift with the hole comes from the cost in total energy of taking an electron from one atom's O 1s, In 3d, Ga 2p or Zn 2p shell and out of the cell, while the valence electrons relax, without spin, and the atoms and the other core electrons are held. That cost less the 1s level's depth is set against its mean over eight O, or two atoms of that metal, drawn at random from the perfect cell, and the difference is added to the initial-state shift. A defect's cell is aligned with the perfect one on the levels of the half of the atoms that lie furthest from the defect. The atoms described are any hydroxyl's O, the nearest metal to any H on metal and, where electrons are trapped, the nearby metal or pair of metals whose spheres gain most s electrons in r²SCAN. Beside an H, those must also match the metals that hold the electrons in our DFT code. If that leaves no O or no metal, the most changed one is added, which is that within 4 Å whose 1s level the defect moves most, up or down. In, Ga and Zn count as bonded to O within 2.65, 2.35 and 2.5 Å, and to H within 2.45, 2.2 and 2.25, and H to O within 1.3.", "film's_making": "The film is modelled by 8 cubic, periodic and stoichiometric cells of 168 atoms, with no surface and no hydrogen of their own. A learned potential cooled each from a melt, at 270 K/ps from 1,900 to 700 K, at no pressure. r²SCAN relaxed the cells to zero pressure, though a cube keeps a shear stress of about 1 GPa, and aged them: it put a vacancy (neutral, and +2) or a proton at each O, or a hydride beside each metal atom, relaxed, undid that and relaxed again, and kept any form that was over 0.04 eV lower with no O–O or metal–metal bond. A wider search can still find lower ones. A sputtered or ALD film isn't made so, and its structure may differ.", "known_errors": "An initial-state shift can have the wrong sign beside a defect: in our first 450 or so defects, r²SCAN's hole added 0.4 to 1.0 eV at a hydroxyl, and took 0.3 to 1.0 eV from a metal with trapped electrons, 0.2 ± 0.1 from a hydride's metal and 0.1 ± 0.2 from an O beside a vacancy. Beside a charged defect that was alone, with no free carriers, the shifts would be roughly 0.2 eV higher for each positive charge and lower for each negative one, which can be 100% of them, and that isn't added. The few drawn atoms leave the zero of the shifts with a hole unsure by about 0.04 eV, or 8% of a shift of 0.5 eV. In five defects' cells, a cutoff of 600 eV or four k-points moved r²SCAN's shifts by at most 0.01 eV, or 2% of their mean size. Between gases, such shifts were within about 5% of those of PySCF with all electrons, though each metal had only two or three gases. No larger cell was tried, and no second code has repeated a film.", "lab_check": "Against hydroxyls' measured O 1s shifts in eight crystalline hydroxides and oxyhydroxides, r²SCAN's were 14% (0.16 eV) off on average, mostly too small, which passes our bar of 25%. LAK's and HSE06's were 12% off. In amorphous InGaZnO₄, ZnGa₂O₄ and ZnAl₂O₄, seven separations of O 1s from a metal's line, less the same in that metal's own oxide, were 92% (0.23 eV) off in r²SCAN, which misses that bar, though the sources themselves scatter by 0.1 to 0.3 eV. The shifts of metal–metal bonds in GaSe and InSe had the right sign and were 33% too small, but are too few for a test. No shift at a vacancy or a hydride was checked.", "series": "XPS shifts: added H atoms in amorphous InGaZnO₄ (cooled at 270 K/ps)", "cell": {"name": "cell 5, site 122", "atoms_with_no_defect": "In24 Ga24 Zn24 O96", "side_Å": 12.91, "film's_density_g/cm³": 5.75}, "charge": "−1", "hydrogen_is": "H on metal", "atoms_within_4_Å_of_the_defect_or_described_below,_by_their_numbers_in_this_cell,_xyz_in_Å": "H 168: 0.00 0.00 0.00; Zn 48: -1.51 -0.79 -0.12; In 20: 0.86 0.38 1.69; O 167: -1.11 -1.50 -1.91; O 131: -1.12 0.44 2.47; O 88: -1.27 2.46 -0.38; O 94: 1.23 -1.71 1.88; Ga 42: 0.20 -0.62 -2.85; O 128: 2.87 0.66 0.67; In 0: -2.26 1.64 1.27; O 72: 1.38 2.68 -0.91; O 155: -1.95 -2.24 1.07; O 105: -3.15 0.24 0.05; O 156: 1.96 -0.09 -2.55; O 122: 0.52 2.60 1.83; O 75: -0.46 1.08 -3.18; Ga 27: 0.13 3.44 0.29; Zn 69: -0.42 -2.73 2.17; Ga 24: 0.56 2.46 -2.56; Zn 70: 1.73 -3.16 0.20; Ga 37: 3.04 2.30 -0.09; O 127: 3.23 -2.03 -0.60; O 111: 0.06 -3.93 0.62", "about_this_form": ["This form came from a search for H on metal, which usually isn't the lowest at this charge: in r²SCAN a hydroxyl beside a metal–metal bond is often lower.", "The film doesn't go back once this defect is undone, so its changes include a lasting rearrangement."], "atoms": [{"line": "O 1s of atom 131", "is": "the most changed O within 4 Å", "neighbours_(and_how_many_O_each_metal_has)": "Zn at 1.98 Å (5 O), In at 2.05 Å (4 O), In at 2.13 Å (5 O)", "from_the_defect_Å": 2.74, "in_the_perfect_film": "Zn at 2.01 Å (4 O), In at 2.02 Å (5 O), In at 2.05 Å (4 O)", "moved_from_there_Å": 1.09, "initial-state_shift_in_r²SCAN_eV": -0.84, "of_which_the_change_from_the_perfect_film_eV": -0.49, "shift_with_the_hole_eV": {"r²SCAN": -1.06, "LAK": -1.1, "HSE06": -1.11}}, {"line": "Zn 2p of atom 48", "is": "the nearest metal to an H on metal", "neighbours": "O at 1.92, 1.95 and 1.97 Å; H at 1.71 Å; nearest metal In at 2.90 Å", "from_the_defect_Å": 1.71, "in_the_perfect_film": "O at 1.90, 1.94, 1.96 and 2.01 Å; nearest metal In at 2.85 Å", "moved_from_there_Å": 0.3, "initial-state_shift_in_r²SCAN_eV": 0.01, "of_which_the_change_from_the_perfect_film_eV": 0.41, "shift_with_the_hole_eV": {"r²SCAN": -0.34, "LAK": -0.41, "HSE06": -0.39}}], "other_atoms_within_4_Å": {"columns": "the atom (and its neighbours), its distance from the defect in Å, its initial-state shift in r²SCAN, and the change in that from the perfect film, in eV", "rows": ["In 20 (5 O and 1 H, was 5 O) 1.94 0.10 -0.27", "O 167 (InGaZn) 2.67 0.26 -0.20", "O 88 (InGaZn) 2.80 -0.70 -0.09", "O 94 (InZn3) 2.82 0.00 -0.16", "Ga 42 (4 O) 2.93 0.03 -0.01", "O 128 (InGa2) 3.02 0.43 -0.28", "In 0 (4 O) 3.07 -0.42 -0.17", "O 72 (Ga3) 3.15 0.52 -0.06", "O 155 (Zn4) 3.15 -0.66 0.06", "O 105 (In2Zn) 3.16 -0.74 0.04", "O 156 (InGa2) 3.22 0.31 0.03", "O 122 (InGa2) 3.22 0.16 -0.21", "O 75 (Ga3) 3.39 0.65 0.05", "Ga 27 (4 O) 3.46 -0.09 -0.13", "Zn 69 (4 O) 3.51 -0.41 -0.01", "Ga 24 (4 O) 3.59 0.25 0.02", "Zn 70 (4 O) 3.61 0.69 0.05", "Ga 37 (4 O) 3.81 0.20 0.01", "O 127 (InGa2Zn) 3.86 0.67 0.00", "O 111 (GaZn3) 3.98 -0.63 0.06"]}, "initial-state_shifts_in_r²SCAN_of_the_cell's_96_O": {"mean_change_from_the_perfect_film_of_the_13_within_4_Å_eV": -0.1, "greatest_eV": {"here": 0.89, "at_the_same_sites_in_the_perfect_film": 0.98}, "number_over_+0.8_eV": {"here": 1, "at_the_same_sites_in_the_perfect_film": 1}}, "rough_addition_to_the_shifts_beside_the_defect_if_it_were_alone,_with_no_background_or_free_carriers,_as_a_point_charge_in_the_film's_calculated_static_permittivity_eV": -0.21, "mean_seconds_for_one_hole_on_16_vCPUs,_with_the_last_two_starting_from_r²SCAN's_orbitals": {"the start in PBEsol": 340, "r²SCAN": 657, "LAK": 717, "HSE06": 3350}, "run_times": ["r²SCAN ground state, with core levels and field gradients, in VASP, 2 runs (168 to 169 atoms): 610 to 1,080 s each on 16 vCPUs (AMD EPYC, Intel Xeon).", "single points with a core hole in r²SCAN, then LAK, then HSE06, in VASP, 2 runs (169 atoms): 4,468 to 5,663 s each on 16 vCPUs (AMD EPYC).", "LAK ground state, with core levels and field gradients, in VASP (169 atoms): 793 s on 16 vCPUs (Intel Xeon).", "HSE06 ground state, with core levels and field gradients, in VASP (169 atoms): 2,775 s on 16 vCPUs (Intel Xeon)."]}